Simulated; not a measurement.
{"material": "amorphous SiO₂/largely crystalline HfO₂ with an oxide layer of V, at 10.9×10¹⁴ cations/cm²", "family": "thinner and thicker dipole layers between amorphous silica and largely crystalline hafnia", "design": {"dopant": "V", "codopant": null, "share": 50, "cations": 12}, "added_cations_1e14_per_cm2": {"V": 10.88}, "method": "Learned potentials made this structure. NEP89 quenched the two films, and PET-MAD relaxed them, and then, with every mass set to 25 u, melted the middle of the stack at 5000 K, held it at 3200 K for 4.5 ps, cooled it to 1400 K in 9 ps and then to 100 K, and relaxed it. r²SCAN at 500 eV (PAW, Γ point, dipole correction) then relaxed it for up to 12 steps, towards 0.12 eV/Å. Atoms tagged 0 stayed where the potentials put them, and those tagged 2 moved as one body. The undoped stacks' and crystalline oxides' values were calculated beforehand in the DFT code, with the same PAW files. A threshold shift is the vacuum step of a blank, which is the same stack with a layer of HfO₂, less this stack's. Each film's order is measured by the strongest Bragg peak of its outermost 12 cations, which is 1 in a perfect crystal. With only that many atoms, even a glass has a sizeable peak by chance. They are mostly atoms that are held during the melt, so either film can be less ordered nearer the layer. A cell counts only if a chain of bonds to oxygen joins the silica to the hafnia. By our own rule, a bond is within 1.25 times the sum of two covalent radii, or 3.1 Å for Ag, Cd, Hg, Tl, Pb, Bi and Po. This test wasn't applied to the blank's cells, or to those of the check against measurements. The blank's layer has as many cations as this one. What HSE06 adds to the blank is taken from a blank with eight.", "check_against_measurements": "At this dose the method failed its check. With La, Al and Y, mean shifts from the blank were 0.37 V off, where predicting no shift gives 0.29, though the three came out in the measured order. From the stack with no layer, which wasn't the check's zero, they were 0.20 V off. The measured values were interpolated or scaled from other doses, and the other elements and quantities are unchecked at this one. No measured shift was compared for V.", "limits": "There is no silicon channel, gate metal or fixed charge, and the layer was put at the interface by hand. The potentials have no explicit long-range electrostatics. PET-MAD's energies favour large dipoles more than r²SCAN's do, so it probably exaggerates differences between layers. The slab's free faces can set its gap. The melt's height is fixed by an assumed volume for each oxide, which the added thickness mostly repeats.", "zero_of_the_shifts": "The blank only adds HfO₂ to HfO₂, which should shift nothing, yet its vacuum step lies 0.41 ± 0.05 V from that of the stack with no layer, for an unknown cause. So the zero of these shifts is unsure by about that much, and those from the blank were mostly more negative than the measured ones.", "threshold_shift_of_all_cells_V": {"mean": -0.652, "standard_error": 0.079, "cells": 111, "mean_from_the_stack_with_no_layer": -0.259}, "r2SCAN": {"vacuum_step_hafnia_less_silica_eV": -1.93, "slab_gap_eV": 2.196, "highest_filled_state_shares": {"O": 0.95, "Si": 0.01, "Hf": 0.01, "V": 0.04}, "lowest_empty_state_shares": {"O": 0.26, "Si": 0.0, "Hf": 0.03, "V": 0.71}, "threshold_shift_V": 0.644, "largest_force_left_eV_per_angstrom": 0.164, "dopants": {"V": {"effective_coordination_number": 3.69, "oxygen_bond_angstrom": 1.714, "share_of_its_oxygens_on_Si": 0.14, "share_of_its_oxygens_on_Hf": 0.5}}, "strongest_Bragg_peak_of_the_outermost": {"Hf": 1.0, "Si": 0.55}, "fewest_bonds_to_cut_to_part_the_films": 3, "Si_O_Si_bridges": 45, "oxygens_on_one_Si": 6, "O_O_bonds": 0}, "structure_from_the_learned_potentials": {"cell_angstrom": [10.5, 10.5, 32.0], "elements": "O O Si Si Si Si O Si O O O Si O O O O O O O O Si Si Si Si O O O O O O O Si O O O O O O Si O Si O O O Si Si Si Si O O Si Si Si O O O Si O O O O O O Si Si Si O O O O O O Hf O O O Hf O Hf O O Hf Hf O Hf O O O O Hf O Hf Hf O O O O O O O O O O O O O O O O Hf O O Hf Hf O Hf O O O O Hf Hf Hf O Hf Hf Hf Hf O O O O O O Hf O O O O Hf Hf O O Hf O O O O V O O V O O O O O O V V V O O V O V O O O O V O O O V V O O V O V O O O O O", "tags": "010000111110011101010010010000100010011011011011111011111011000100110000112111222221222122211122112221212111111212222112121212211211222112112121111111111111111111111111111111111111111111", "positions_angstrom": [[1.488, 1.186, 7.046], [1.35, 0.944, 11.415], [5.208, 3.607, 6.39], [2.001, 6.512, 8.611], [0.108, 1.765, 7.741], [2.524, 10.424, 6.82], [7.709, 5.651, 11.411], [9.069, 2.361, 12.778], [5.502, 5.146, 17.274], [3.55, 0.622, 12.633], [7.741, 3.171, 12.404], [10.142, 4.735, 8.041], [2.964, 9.984, 8.339], [10.298, 5.815, 11.565], [3.575, 1.379, 10.054], [5.456, 9.3, 12.7], [0.076, 7.246, 5.247], [10.328, 10.114, 14.578], [6.92, 10.474, 6.259], [6.761, 6.105, 20.462], [5.449, 0.636, 6.593], [6.545, 5.991, 6.532], [4.007, 4.469, 11.583], [3.738, 6.014, 6.255], [5.057, 3.62, 8.007], [4.349, 4.902, 10.034], [7.717, 6.801, 5.776], [5.443, 2.107, 5.914], [2.614, 6.814, 5.423], [1.752, 9.341, 5.889], [2.416, 7.169, 10.015], [5.653, 4.68, 9.07], [9.348, 0.839, 7.232], [1.266, 7.563, 7.615], [7.354, 8.875, 10.921], [9.539, 5.99, 7.22], [3.376, 6.123, 7.84], [4.883, 9.644, 10.212], [9.056, 5.886, 10.521], [9.103, 8.836, 6.362], [2.858, 1.552, 11.5], [0.112, 1.685, 9.34], [10.342, 3.314, 7.26], [9.254, 1.236, 11.644], [6.897, 4.246, 11.584], [9.23, 7.217, 6.176], [3.882, 9.586, 13.014], [5.782, 8.754, 11.205], [3.215, 5.785, 12.106], [9.209, 4.701, 9.389], [10.428, 0.751, 10.661], [4.172, 0.146, 9.218], [3.407, 7.186, 11.304], [6.65, 3.831, 10.029], [9.059, 7.328, 9.771], [8.818, 0.315, 16.619], [9.696, 0.901, 15.35], [7.96, 9.428, 8.456], [3.619, 9.3, 14.572], [9.908, 9.763, 10.23], [6.523, 4.466, 5.964], [3.907, 4.44, 5.827], [3.986, 0.092, 6.073], [8.585, 8.876, 9.855], [1.427, 7.761, 5.998], [8.323, 10.082, 7.03], [5.913, 3.712, 19.761], [1.237, 0.84, 20.988], [5.176, 6.732, 6.065], [1.083, 5.178, 8.651], [6.45, 5.825, 8.183], [5.37, 0.556, 8.212], [7.49, 1.782, 22.577], [0.398, 3.574, 21.422], [7.521, 4.26, 24.931], [2.148, 8.123, 23.11], [5.731, 9.781, 21.255], [9.463, 5.567, 23.143], [7.522, 8.041, 26.31], [0.527, 6.795, 24.728], [4.022, 4.266, 24.94], [5.772, 5.377, 25.214], [4.02, 8.044, 26.316], [8.591, 8.09, 19.377], [5.772, 0.133, 25.222], [0.522, 4.265, 24.94], [9.271, 1.495, 26.703], [5.696, 2.914, 22.281], [2.271, 1.5, 26.71], [4.021, 2.796, 26.334], [5.772, 1.497, 26.7], [2.286, 9.531, 21.662], [7.654, 6.644, 22.616], [2.342, 2.982, 22.88], [2.272, 9.192, 26.747], [2.272, 3.945, 26.753], [1.156, 4.807, 16.651], [1.434, 4.676, 19.316], [9.268, 3.941, 26.752], [0.524, 9.519, 24.93], [4.014, 1.547, 24.747], [2.079, 6.7, 20.852], [2.27, 6.75, 26.693], [0.433, 8.764, 21.238], [7.52, 1.543, 24.745], [3.238, 2.758, 20.552], [8.946, 0.03, 19.006], [5.718, 6.138, 23.13], [4.208, 5.151, 21.337], [2.659, 1.151, 19.421], [2.714, 9.281, 19.623], [4.01, 6.795, 24.73], [7.955, 9.144, 17.642], [0.524, 8.042, 26.315], [5.774, 9.188, 26.742], [2.272, 0.138, 25.228], [7.522, 9.515, 24.924], [4.04, 8.724, 17.213], [2.266, 2.642, 18.009], [4.02, 9.52, 24.93], [8.982, 9.457, 21.311], [0.522, 2.796, 26.335], [3.973, 1.849, 22.554], [9.273, 6.745, 26.682], [0.621, 1.839, 22.653], [9.272, 5.376, 25.214], [2.271, 5.382, 25.219], [3.814, 6.778, 22.657], [5.732, 0.443, 23.058], [5.775, 3.942, 26.753], [7.464, 4.601, 22.151], [2.305, 0.426, 23.165], [5.77, 6.748, 26.681], [0.523, 1.547, 24.747], [7.522, 2.794, 26.331], [2.128, 5.549, 23.03], [9.229, 8.034, 22.801], [9.27, 9.186, 26.74], [9.373, 0.374, 22.843], [0.499, 7.056, 22.554], [9.273, 0.132, 25.223], [7.443, 0.416, 21.14], [7.52, 6.789, 24.726], [2.268, 4.388, 21.201], [9.248, 2.892, 23.129], [1.461, 5.354, 13.995], [1.578, 7.365, 18.088], [1.892, 9.928, 16.415], [2.414, 5.303, 15.474], [10.077, 2.776, 18.598], [0.93, 0.458, 18.445], [5.023, 6.639, 17.316], [8.473, 5.522, 18.199], [9.423, 5.787, 20.767], [3.316, 4.039, 15.29], [0.126, 1.8, 16.311], [4.102, 6.746, 18.893], [5.035, 7.314, 11.026], [2.707, 8.683, 15.921], [9.167, 4.0, 21.696], [1.019, 3.719, 18.012], [9.224, 5.113, 14.109], [6.476, 7.601, 17.392], [5.107, 9.967, 17.813], [7.141, 8.443, 21.724], [10.463, 4.994, 13.146], [1.372, 7.657, 15.293], [5.451, 4.334, 12.318], [3.963, 0.445, 21.059], [10.422, 3.272, 12.715], [8.293, 6.354, 19.522], [6.346, 10.231, 16.745], [8.87, 1.729, 14.248], [5.994, 9.526, 19.24], [9.989, 1.105, 18.018], [2.59, 7.53, 19.297], [4.241, 0.858, 18.171], [4.257, 8.459, 21.727], [10.25, 8.387, 15.009], [2.988, 8.49, 12.185], [5.88, 4.531, 21.085], [9.163, 8.223, 16.364], [3.62, 6.581, 16.024], [9.69, 7.663, 13.724], [3.076, 3.144, 11.803], [8.387, 2.827, 20.83]]}, "structure_after_r2SCAN": {"cell_angstrom": [10.5, 10.5, 32.0], "elements": "O O Si Si Si Si O Si O O O Si O O O O O O O O Si Si Si Si O O O O O O O Si O O O O O O Si O Si O O O Si Si Si Si O O Si Si Si O O O Si O O O O O O Si Si Si O O O O O O Hf O O O Hf O Hf O O Hf Hf O Hf O O O O Hf O Hf Hf O O O O O O O O O O O O O O O O Hf O O Hf Hf O Hf O O O O Hf Hf Hf O Hf Hf Hf Hf O O O O O O Hf O O O O Hf Hf O O Hf O O O O V O O V O O O O O O V V V O O V O V O O O O V O O O V V O O V O V O O O O O", "tags": "010000111110011101010010010000100010011011011011111011111011000100110000112111222221222122211122112221212111111212222112121212211211222112112121111111111111111111111111111111111111111111", "positions_angstrom": [[1.488, 1.186, 7.046], [1.368, 0.991, 11.413], [5.208, 3.607, 6.39], [2.001, 6.512, 8.611], [0.108, 1.765, 7.741], [2.524, 10.424, 6.82], [7.686, 5.795, 11.352], [9.108, 2.542, 12.866], [5.094, 5.786, 17.973], [3.553, 0.625, 12.641], [7.849, 3.381, 12.368], [10.142, 4.735, 8.041], [2.964, 9.984, 8.339], [10.285, 5.883, 11.656], [3.591, 1.388, 10.055], [5.434, 9.286, 12.727], [0.076, 7.246, 5.247], [9.846, 10.323, 14.998], [6.92, 10.474, 6.259], [6.129, 6.693, 21.026], [5.449, 0.636, 6.593], [6.545, 5.991, 6.532], [4.019, 4.494, 11.591], [3.738, 6.014, 6.255], [5.057, 3.62, 8.007], [4.349, 4.908, 10.039], [7.717, 6.801, 5.776], [5.443, 2.107, 5.914], [2.614, 6.814, 5.423], [1.752, 9.341, 5.889], [2.401, 7.168, 10.026], [5.653, 4.68, 9.07], [9.348, 0.839, 7.232], [1.266, 7.563, 7.615], [7.328, 8.879, 10.925], [9.539, 5.99, 7.22], [3.376, 6.123, 7.84], [4.865, 9.643, 10.226], [9.089, 5.961, 10.535], [9.103, 8.836, 6.362], [2.885, 1.566, 11.502], [0.094, 1.725, 9.346], [10.342, 3.314, 7.26], [9.342, 1.403, 11.756], [6.914, 4.376, 11.565], [9.23, 7.217, 6.176], [3.864, 9.59, 13.047], [5.758, 8.753, 11.224], [3.174, 5.779, 12.122], [9.243, 4.759, 9.426], [10.421, 0.846, 10.703], [4.172, 0.146, 9.218], [3.375, 7.191, 11.327], [6.666, 3.871, 10.04], [9.144, 7.409, 9.801], [8.26, 0.827, 16.822], [9.265, 1.215, 15.588], [7.96, 9.428, 8.456], [3.575, 9.327, 14.612], [9.828, 9.878, 10.314], [6.523, 4.466, 5.964], [3.907, 4.44, 5.827], [3.986, 0.092, 6.073], [8.574, 8.927, 9.876], [1.427, 7.761, 5.998], [8.323, 10.082, 7.03], [5.318, 4.262, 20.316], [0.583, 1.389, 21.549], [5.176, 6.732, 6.065], [1.083, 5.178, 8.651], [6.45, 5.825, 8.183], [5.37, 0.556, 8.212], [6.878, 2.293, 23.141], [-0.22, 4.162, 21.99], [6.905, 4.807, 25.522], [1.541, 8.656, 23.708], [5.11, 10.307, 21.833], [8.849, 6.076, 23.743], [6.906, 8.588, 26.901], [-0.09, 7.342, 25.32], [3.405, 4.813, 25.532], [5.156, 5.924, 25.806], [3.403, 8.591, 26.907], [7.949, 8.844, 19.989], [5.156, 0.68, 25.814], [-0.095, 4.812, 25.532], [8.655, 2.042, 27.294], [5.102, 3.449, 22.817], [1.654, 2.047, 27.301], [3.405, 3.343, 26.925], [5.155, 2.044, 27.292], [1.677, 10.053, 22.249], [7.036, 7.17, 23.216], [1.733, 3.526, 23.45], [1.655, 9.74, 27.338], [1.655, 4.492, 27.345], [0.89, 5.405, 17.087], [0.876, 5.25, 19.86], [8.652, 4.488, 27.343], [-0.092, 10.066, 25.522], [3.398, 2.094, 25.338], [1.48, 7.237, 21.44], [1.654, 7.297, 27.285], [-0.198, 9.292, 21.879], [6.904, 2.09, 25.336], [2.604, 3.286, 21.123], [8.336, 0.825, 19.194], [5.101, 6.638, 23.717], [3.594, 5.702, 21.897], [2.0, 1.689, 19.973], [2.024, 9.804, 20.194], [3.393, 7.342, 25.321], [7.446, 9.792, 18.093], [-0.093, 8.59, 26.906], [5.157, 9.735, 27.333], [1.655, 0.685, 25.819], [6.905, 10.062, 25.515], [3.388, 9.354, 17.538], [1.769, 3.227, 18.542], [3.404, 10.067, 25.522], [8.369, 9.949, 22.038], [-0.095, 3.342, 26.926], [3.368, 2.392, 23.12], [8.656, 7.292, 27.274], [0.031, 2.396, 23.232], [8.655, 5.923, 25.806], [1.655, 5.93, 25.81], [3.2, 7.308, 23.241], [5.129, 1.002, 23.63], [5.158, 4.489, 27.344], [6.852, 5.161, 22.684], [1.677, 0.97, 23.74], [5.153, 7.295, 27.272], [-0.093, 2.094, 25.339], [6.905, 3.34, 26.922], [1.511, 6.088, 23.615], [8.612, 8.567, 23.497], [8.654, 9.733, 27.331], [8.739, 0.919, 23.486], [-0.11, 7.58, 23.168], [8.657, 0.679, 25.815], [6.868, 0.916, 21.701], [6.904, 7.336, 25.318], [1.67, 4.941, 21.743], [8.624, 3.436, 23.712], [1.308, 5.789, 14.311], [0.712, 7.885, 18.786], [1.875, 10.811, 15.983], [2.175, 5.732, 15.857], [9.587, 3.418, 18.74], [0.397, 1.022, 18.794], [4.481, 7.219, 17.818], [7.903, 6.259, 18.823], [8.757, 6.5, 21.416], [3.018, 4.414, 15.82], [-0.3, 2.141, 16.529], [3.376, 7.354, 19.273], [5.001, 7.315, 11.054], [2.469, 9.361, 15.985], [8.558, 4.54, 22.302], [0.587, 4.366, 18.462], [9.146, 5.319, 14.074], [5.846, 8.341, 17.907], [4.501, 10.484, 18.357], [6.511, 8.966, 22.376], [10.485, 5.166, 13.278], [1.056, 8.275, 15.879], [5.476, 4.422, 12.32], [3.33, 0.971, 21.641], [10.496, 3.414, 12.964], [7.672, 7.082, 20.141], [5.786, 10.944, 17.418], [8.681, 1.99, 14.32], [5.229, 10.018, 19.855], [9.497, 1.713, 18.212], [1.874, 8.062, 19.836], [3.586, 1.327, 18.762], [3.639, 8.999, 22.331], [9.809, 8.69, 15.657], [2.966, 8.496, 12.214], [5.278, 5.098, 21.628], [8.754, 8.734, 17.049], [3.351, 7.014, 16.373], [9.196, 7.794, 14.521], [3.127, 3.149, 11.825], [7.789, 3.377, 21.408]]}, "notes_on_the_results": {"note": "This is one small cell. Its step scatters from cell to cell by 0.6 to 1.2 V, depending on the layer, so only the mean of many is a prediction. A state's shares are as the DFT code divides it among the atoms, and another division would give other shares. In 27 of the 111 cells in the mean, cutting 3 bonds or fewer would part the two films. The other 84 have a mean shift of −0.61 ± 0.08 V."}, "run_times": ["melt and quench of 2 cells with the learned potential PET-MAD, 64 runs (186 atoms): 2,496 to 8,073 s each on 4 vCPUs (AMD EPYC, Intel Xeon).", "r²SCAN relaxation, 127 runs (186 atoms): 136 to 1,476 s each on 16 vCPUs (AMD EPYC, Intel Xeon).", "HSE06 single point, 4 runs (186 atoms): 783 to 1,793 s each on 16 vCPUs (AMD EPYC, Intel Xeon)."]}